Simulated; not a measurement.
{"formula": "Cr2PaSe6", "space_group": "C2/m", "property": "plasma frequency and Fermi velocity", "method": {"name": "r²SCAN+rVV10", "program": "The DFT code and BoltzTraP2 26.3.1", "known_error": "In our tests on 28 metals, its plasma frequencies missed the measured ones by 13% in the median and were mostly too high, most of all in the magnets Fe and FeSn, at 1.7 and 2.6 times the measured."}, "notes": ["BoltzTraP2 interpolated the bands from 774 irreducible k-points. The sums over the Fermi surface are at 300 K, without spin–orbit coupling. The plasma frequency is Drude's, unscreened. All electrons are taken to have one mean free path λ, which isn't calculated. Correlations that make electrons heavier are left out.", "In reality an actinide's 5f bands are much changed by spin–orbit coupling and by correlation, which are left out, so these figures are only a rough guide wherever those bands reach the Fermi level.", "These are the figures of the magnetic order that is given, and can change much with that order.", "The remaining notes are on the crystal's structure and ground state.", "Few compounds of Pa have been made, so a missing competing phase is likelier than usual.", "Without a U, r²SCAN+rVV10 can turn an insulating sulfide or selenide with moments into a metal, as r²SCAN did GaV₄S₈ in our tests, though most such metals had no gap in HSE06 either.", "r²SCAN+rVV10 can give a metal moments that are too large, or that the real one lacks, and can choose the wrong order."], "caution": "The crystal's structure or ground state is in some doubt; see the notes after the results.", "structure": {"cell": {"a": 13.768, "b": 3.9, "c": 8.34, "beta": 103.51}, "sites": [["Cr", "4i", 0.3303, 0, 0.6635], ["Pa", "2a", 0, 0, 0], ["Se", "4i", 0.1531, 0, 0.52], ["Se", "4i", 0.2002, 0, 0.1501], ["Se", "4i", 0.4771, 0, 0.2249]], "relaxed_in": "r²SCAN+rVV10", "starting_structure": "a calculated one from the Alexandria database"}, "values": {"plasma_frequency_eV": 1.4, "rms_fermi_velocity_1e5_m_per_s": 2.37, "resistivity_times_mean_free_path_1e-16_ohm_m2": 62.8, "lowest_plasma_frequency_eV": 0.97, "highest_plasma_frequency_eV": 1.9, "resistivity_times_mean_free_path_along_best_axis_1e-16_ohm_m2": 36.4, "resistivity_times_mean_free_path_along_worst_axis_1e-16_ohm_m2": 134, "spin_polarisation_of_current_percent": 15}, "ground_state": {"method": "r²SCAN+rVV10", "program": "dft", "energy_above_hull_meV_per_atom": 87, "magnetic_order": "ferromagnetic", "kind_of_order_is_decided_in_this_method": false}, "notes_on_the_results": {"notes": ["The plasma frequency is 1.90 eV along b, 1.16 at 5° from the normal to the bc plane and 0.97 at 5° from c, with a root mean square of 1.40.", "The resistivity times λ is 36.4 × 10⁻¹⁶ Ω m² along b, 78.1 along a and 134 normal to the ab plane, with a harmonic mean of 62.8.", "The mean plasma frequency is 1.06 eV for the majority spin and 0.92 eV for the minority spin, which add in squares. In these sums the two spins have 0.20 and 0.12 states per eV and atom, with root-mean-square velocities of 2.26 and 2.55 × 10⁵ m/s. With one relaxation time, the current's spin polarisation is 15%, in favour of the majority spin.", "The remaining notes are on the crystal's structure and ground state.", "The magnetic order is undecided, since the lowest states are too close to rank with confidence."]}, "run_times": {"this_property": ["r²SCAN+rVV10 single point with band energies, 5 runs (9 atoms, 480 k-points, spin-polarised): from 44 s (bands at 111 k-points) to 81 s (bands at 774 k-points) on 16 vCPUs (Intel Xeon), summing to 5.2 min.", "BoltzTraP2, band interpolation and Boltzmann transport, 3 runs (9 atoms, 8 bands): from 3 s (111 irreducible k-points) to 4 s (774 irreducible k-points) on 4 vCPUs, summing to 11 s.", "Together these used 84 vCPU-minutes."]}}